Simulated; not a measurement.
{"formula": "Ca2TaMoO6", "space_group": "P2_1/m", "property": "magnetic ground state among collinear orders", "method": {"name": "r²SCAN+U (U = 2.7 eV on Mo)", "program": "dft", "known_error": "On oxides and halides with a U in our tests, it told rightly whether a magnet has a net moment or is an antiferromagnet in 158 of 184, missed measured ordered moments by 0.3 μB on average, and gave an order to 10 of 11 that really have none. Its competing phases and elements may have used any of our builds. Put on one zero, their energies agreed within 0.13 meV per atom in nine of ten, but about one magnetic run in fifty ended in another state."}, "notes": ["The moments are spins alone, and a site's is that within a sphere whose radius is about 0.4 of its atom's shortest bond. That holds only a third to three quarters of a 4d or 5d ion's spin.", "The values with spin–orbit coupling rest on a further run, with no atom moved and the spins started along c. All the others leave it out.", "The gap in r²SCAN+U may be too narrow, but a U on Mo or W can also open a gap in a crystal that is really a metal."], "caution": "Some of these results are doubtful; see the notes after them.", "values": {"magnetic_order": "antiferromagnetic", "kind_of_order_is_decided_in_this_method": true, "net_moment_μB_per_formula_unit": 0.0, "site_moments_μB": {"Mo": [1.62, -1.62]}, "with_spin_orbit": {"sizes_of_spin_moments_μB": {"Mo": 1.61}}, "without_it_on_the_same_k_points": {"sizes_of_spin_moments_μB": {"Mo": 1.62}}, "list_of_orders": [{"order": "the ground state's order (spins opposed in all of the Mo–Mo pairs at 3.92 Å, none at 5.50 Å and all at 5.69 Å)", "energy_meV_per_magnetic_atom": -47}, {"order": "spins opposed in all of the Mo–Mo pairs at 3.92 Å, all at 5.50 Å and all at 5.69 Å", "energy_meV_per_magnetic_atom": -46}, {"order": "spins opposed in all of the Mo–Mo pairs at 3.92 Å, all at 5.50 Å and none at 5.69 Å", "energy_meV_per_magnetic_atom": -45}, {"order": "spins opposed in all of the Mo–Mo pairs at 3.92 Å, none at 5.50 Å and none at 5.69 Å", "energy_meV_per_magnetic_atom": -40}, {"order": "parallel spins", "energy_meV_per_magnetic_atom": 0}]}, "structure": {"cell": {"a": 5.491, "b": 7.855, "c": 5.685, "beta": 90.17}, "sites": [["Ca", "2e", 0.0096, 0.25, 0.5454], ["Ca", "2e", 0.489, 0.25, 0.062], ["Ta", "2a", 0, 0, 0], ["Mo", "2d", 0.5, 0, 0.5], ["O", "2e", 0.6088, 0.25, 0.4551], ["O", "2e", 0.9064, 0.25, 0.9672], ["O", "4f", 0.1874, 0.0508, 0.287], ["O", "4f", 0.2911, 0.0492, 0.8103]], "relaxed_in": "r²SCAN+U (U = 2.7 eV on Mo)", "starting_structure": "a calculated one from the Materials Project"}, "ground_state": {"method": "r²SCAN+U", "program": "dft", "energy_above_hull_meV_per_atom": 0}, "notes_on_the_results": {"notes": ["By their coarse meshes of k-points, the list's energies can be several meV off.", "Spins are opposed in all of the Mo–Mo pairs at 3.93 Å and in none at 5.49 Å. The pairs that O bridges at over 140° are Mo–O–Mo at 3.93 Å (143°), all opposed.", "This is the lowest state found from 13 collinear starts. The list's distances and energies, per Mo, are from rougher runs with fewer k-points, on the structure relaxed from parallel spins. With the two compared states relaxed and with the full k-points, this state lies 53 meV per Mo below parallel spins. The list leaves out further states, from −28 up."]}}